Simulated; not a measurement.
{"material": "amorphous SiO₂/largely crystalline HfO₂ with an oxide layer of 75% Dy and 25% Sr", "family": "dipole layers between amorphous silica and largely crystalline hafnia", "design": {"dopant": "Dy", "codopant": "Sr", "share": 25}, "added_cations_1e14_per_cm2": {"Dy": 5.44, "Sr": 1.81}, "method": "Learned potentials made this structure. NEP89 quenched the two films, and PET-MAD relaxed them, and then, with every mass set to 25 u, melted the middle of the stack at 5000 K, held it at 3200 K for 4.5 ps, cooled it to 1400 K in 9 ps and then to 100 K, and relaxed it. r²SCAN in our DFT code at 500 eV (PAW, Γ point, dipole correction) then relaxed it for up to 12 steps, towards 0.12 eV/Å. Atoms tagged 0 stayed where the potentials put them, and those tagged 2 moved as one body. The undoped stacks' and crystalline oxides' values were calculated beforehand in our DFT code, with the same PAW files. A threshold shift is the vacuum step of a blank, which is the same stack with a layer of HfO₂, less this stack's. The learned potential is poor for open 4f shells, so it melted Y in place of Dy, and only the DFT relaxation tells the two apart. There Dy is trivalent, with its 4f electrons held in the core, so their levels are left out of the gap.", "check_against_measurements": "This method missed its check: for six elements, differences between mean shifts were 0.32 V off, where 0.25 was allowed and predicting no change gives 0.44. That supports a large change's direction, and not its size. The other quantities are unchecked. Measured with Dy alone, in other stacks: about −0.25 V from a 1 nm cap, of which an unknown share reached the interface (Van Elshocht et al., Journal of Vacuum Science and Technology B 27, 209, 2009). Measured with Sr alone, in other stacks: the most negative of five caps of unknown dose (Kirsch et al., Applied Physics Letters, 2008), whose shifts were 0.25 to 0.6 V in size (Sivasubramani et al., VLSI Symposium 2007).", "limits": "There is no silicon channel, gate metal or fixed charge, and the layer was put at the interface by hand. The potentials have no explicit long-range electrostatics. PET-MAD's energies favour large dipoles more than r²SCAN's do, so it probably exaggerates differences between layers. The slab's free faces can set its gap. The melt's height is fixed by an assumed volume for each oxide, which the added thickness mostly repeats.", "note": "This is one small glass. Its step scatters from glass to glass by 0.6 to 1.2 V, depending on the layer, so only the mean of many is a prediction. A state's shares are as our DFT code divides it among the atoms, and another division would give other shares.", "caution": "Some of these results are doubtful; see the notes after them.", "zero_of_the_shifts": "The blank only adds HfO₂ to HfO₂, which should shift nothing, yet its vacuum step lies 0.26 ± 0.05 V from that of the stack with no layer, for an unknown cause. So the zero of these shifts is unsure by about that much, and those from the blank were mostly more negative than the measured ones.", "threshold_shift_of_all_cells_V": {"mean": -0.654, "standard_error": 0.077, "cells": 128, "mean_from_the_stack_with_no_layer": -0.39}, "r2SCAN": {"vacuum_step_hafnia_less_silica_eV": -2.555, "slab_gap_eV": 3.046, "highest_filled_state_shares": {"Si": 0.02, "O": 0.95, "Hf": 0.0, "Dy": 0.03, "Sr": 0.0}, "lowest_empty_state_shares": {"Si": 0.01, "O": 0.4, "Hf": 0.59, "Dy": 0.01, "Sr": 0.0}, "threshold_shift_V": 1.075, "largest_force_left_eV_per_angstrom": 0.092, "dopants": {"Dy": {"effective_coordination_number": 6.09, "oxygen_bond_angstrom": 2.306, "share_of_its_oxygens_on_Si": 0.52, "share_of_its_oxygens_on_Hf": 0.7}, "Sr": {"effective_coordination_number": 5.6, "oxygen_bond_angstrom": 2.624, "share_of_its_oxygens_on_Si": 0.58, "share_of_its_oxygens_on_Hf": 0.67}}, "Si_O_Si_bridges": 35, "oxygens_on_one_Si": 26, "O_O_bonds": 0}, "structure_from_the_learned_potentials": {"cell_angstrom": [10.5, 10.5, 29.0], "elements": "Si O Si O O O O O O Si O O Si O O O Si O O O Si O O O Si O O O O O Si O Si Si Si Si Si Si O O O O O Si Si O O O Si O O Si O Si Si O O Si O Si O O O O Si O O O O O Si O O Hf O O O O O O O O Hf Hf O Hf O O Hf O O O O O O O O O Hf Hf Hf Hf Hf Hf Hf O Hf O O O O O Hf Hf Hf Hf O O O Hf O O O Hf O O O Hf O O O O O Hf Hf O O O O Hf O Hf O O O O Dy Sr O O Sr Dy O Dy Dy O O Dy O Dy O O O", "tags": "0010100110000100011111110000010100001110001101101101011001100100011011102112212211121121212121122212121112211112112122112222112222121221121212211111111111111111111", "positions_angstrom": [[4.132, 8.754, 5.962], [2.688, 8.373, 5.26], [1.432, 0.77, 11.56], [7.721, 10.191, 6.323], [5.777, 8.048, 10.879], [3.812, 10.216, 6.57], [1.936, 1.716, 6.08], [6.199, 5.642, 9.586], [7.358, 10.106, 18.097], [5.612, 3.394, 6.674], [0.353, 2.418, 8.17], [10.269, 0.332, 6.676], [8.254, 7.881, 8.497], [9.416, 3.168, 10.287], [8.756, 3.938, 7.932], [3.432, 5.638, 8.38], [9.342, 2.672, 8.764], [2.659, 1.793, 11.056], [3.733, 8.679, 12.164], [6.922, 8.876, 13.657], [4.289, 8.811, 10.686], [4.153, 4.259, 10.535], [7.668, 6.143, 18.058], [1.698, 6.314, 10.237], [0.407, 1.832, 6.632], [3.043, 1.366, 8.35], [9.001, 9.326, 8.48], [4.945, 4.82, 6.25], [0.233, 7.231, 5.581], [4.09, 8.396, 15.328], [9.237, 6.753, 6.02], [3.584, 7.988, 9.526], [8.638, 3.799, 6.305], [2.546, 6.866, 9.005], [3.883, 5.871, 6.825], [1.753, 7.31, 6.107], [3.92, 9.845, 16.002], [6.932, 4.949, 18.962], [4.389, 10.352, 10.122], [9.83, 2.774, 5.804], [2.514, 5.866, 5.93], [5.71, 3.415, 8.278], [10.43, 1.342, 11.662], [9.989, 2.932, 11.818], [7.04, 8.724, 6.104], [1.55, 6.116, 15.697], [1.703, 10.305, 10.236], [8.46, 1.379, 8.286], [5.583, 4.09, 9.81], [1.689, 0.13, 12.998], [4.424, 7.41, 6.85], [6.711, 6.72, 10.636], [5.634, 8.903, 5.3], [0.546, 7.288, 15.21], [1.386, 1.368, 19.03], [9.16, 6.843, 7.643], [8.917, 5.226, 5.592], [3.045, 0.726, 9.827], [8.103, 7.405, 10.048], [3.354, 1.25, 6.781], [6.888, 8.104, 7.626], [3.729, 5.779, 13.566], [7.098, 3.296, 6.008], [4.581, 2.198, 6.27], [8.854, 0.055, 7.436], [5.433, 2.672, 14.299], [0.24, 1.56, 15.129], [1.863, 7.658, 7.727], [6.518, 3.376, 10.919], [6.115, 6.128, 14.985], [5.78, 1.817, 15.566], [8.114, 7.74, 5.357], [9.126, 1.433, 23.686], [6.888, 1.541, 18.2], [0.05, 8.375, 19.786], [6.317, 1.431, 23.736], [9.127, 4.935, 23.683], [7.481, 8.15, 16.421], [1.387, 3.182, 21.924], [3.882, 8.432, 23.687], [5.346, 8.506, 19.81], [10.457, 4.716, 19.359], [0.843, 10.138, 14.679], [10.421, 10.18, 23.312], [5.42, 4.99, 19.444], [9.267, 3.11, 19.593], [3.877, 1.438, 23.682], [9.288, 9.868, 14.58], [7.754, 1.433, 22.213], [0.126, 1.658, 20.014], [3.918, 6.681, 21.727], [2.757, 8.493, 19.96], [9.133, 8.434, 23.686], [8.801, 3.11, 12.91], [0.937, 10.46, 18.355], [3.874, 4.936, 23.687], [6.316, 4.931, 23.737], [3.912, 3.189, 21.727], [7.821, 6.07, 15.862], [5.171, 6.682, 23.313], [9.338, 2.681, 15.941], [2.506, 4.933, 22.211], [1.373, 5.054, 17.726], [1.366, 8.402, 18.263], [9.5, 6.64, 19.611], [6.637, 3.182, 21.923], [10.424, 6.682, 23.308], [9.481, 6.78, 14.995], [3.849, 9.768, 17.656], [2.706, 1.189, 19.998], [2.63, 6.864, 17.957], [9.163, 3.181, 21.729], [3.984, 6.718, 19.477], [4.192, 10.122, 19.641], [7.754, 4.933, 22.212], [6.697, 8.148, 18.318], [9.166, 10.181, 21.729], [1.067, 4.933, 23.734], [0.187, 3.974, 16.535], [7.485, 9.747, 15.246], [1.067, 1.431, 23.74], [6.323, 8.434, 23.738], [6.64, 10.181, 21.92], [5.166, 3.183, 23.31], [5.296, 2.332, 17.034], [9.128, 1.883, 17.839], [6.642, 6.684, 21.926], [5.174, 10.181, 23.311], [1.39, 10.183, 21.924], [3.917, 10.179, 21.73], [0.074, 6.757, 17.915], [9.167, 6.684, 21.726], [7.414, 3.558, 18.339], [2.509, 8.434, 22.213], [2.503, 1.433, 22.213], [5.284, 1.304, 19.4], [8.032, 5.005, 20.17], [1.393, 6.684, 21.918], [0.802, 8.613, 16.262], [10.417, 3.181, 23.313], [1.841, 2.625, 18.144], [7.758, 8.433, 22.214], [1.074, 8.431, 23.736], [8.025, 8.127, 19.864], [5.17, 6.95, 17.79], [2.659, 0.252, 15.567], [5.154, 7.521, 13.259], [9.086, 8.103, 12.653], [7.92, 1.509, 20.076], [2.769, 5.043, 19.871], [2.335, 2.751, 15.367], [2.558, 4.987, 11.705], [7.392, 1.418, 15.854], [9.321, 10.247, 19.5], [3.88, 3.238, 19.059], [3.237, 4.43, 17.077], [0.794, 3.8, 12.224], [3.9, 6.209, 15.854], [6.972, 6.18, 12.154], [6.822, 3.921, 12.915], [8.053, 4.161, 15.448], [5.321, 0.178, 15.539], [0.801, 8.13, 13.845]]}, "structure_after_r2SCAN": {"cell_angstrom": [10.5, 10.5, 29.0], "elements": "Si O Si O O O O O O Si O O Si O O O Si O O O Si O O O Si O O O O O Si O Si Si Si Si Si Si O O O O O Si Si O O O Si O O Si O Si Si O O Si O Si O O O O Si O O O O O Si O O Hf O O O O O O O O Hf Hf O Hf O O Hf O O O O O O O O O Hf Hf Hf Hf Hf Hf Hf O Hf O O O O O Hf Hf Hf Hf O O O Hf O O O Hf O O O Hf O O O O O Hf Hf O O O O Hf O Hf O O O O Dy Sr O O Sr Dy O Dy Dy O O Dy O Dy O O O", "tags": "0010100110000100011111110000010100001110001101101101011001100100011011102112212211121121212121122212121112211112112122112222112222121221121212211111111111111111111", "positions_angstrom": [[4.132, 8.754, 5.962], [2.688, 8.373, 5.26], [1.296, 0.482, 11.302], [7.721, 10.191, 6.323], [5.769, 7.936, 10.771], [3.812, 10.216, 6.57], [1.936, 1.716, 6.08], [6.099, 5.565, 9.508], [7.228, 9.639, 17.506], [5.612, 3.394, 6.674], [0.353, 2.418, 8.17], [10.269, 0.332, 6.676], [8.254, 7.881, 8.497], [9.41, 3.145, 10.316], [8.756, 3.938, 7.932], [3.432, 5.638, 8.38], [9.342, 2.672, 8.764], [2.547, 1.578, 11.05], [3.826, 8.714, 12.134], [6.863, 8.568, 13.367], [4.336, 8.8, 10.645], [4.126, 4.011, 10.457], [7.516, 5.676, 17.608], [1.678, 6.251, 10.199], [0.407, 1.832, 6.632], [3.043, 1.366, 8.35], [9.001, 9.326, 8.48], [4.945, 4.82, 6.25], [0.233, 7.231, 5.581], [4.018, 7.942, 14.949], [9.237, 6.753, 6.02], [3.559, 7.985, 9.536], [8.638, 3.799, 6.305], [2.546, 6.866, 9.005], [3.883, 5.871, 6.825], [1.753, 7.31, 6.107], [3.844, 9.419, 15.548], [6.775, 4.445, 18.458], [4.435, 10.331, 10.062], [9.83, 2.774, 5.804], [2.514, 5.866, 5.93], [5.71, 3.415, 8.278], [10.305, 1.081, 11.382], [9.931, 2.636, 11.794], [7.04, 8.724, 6.104], [1.451, 5.61, 15.184], [1.71, 10.164, 9.942], [8.46, 1.379, 8.286], [5.58, 3.994, 9.788], [1.474, -0.336, 12.642], [4.424, 7.41, 6.85], [6.686, 6.608, 10.529], [5.634, 8.903, 5.3], [0.464, 6.81, 14.744], [1.219, 0.866, 18.505], [9.16, 6.843, 7.643], [8.917, 5.226, 5.592], [3.057, 0.638, 9.761], [8.09, 7.311, 10.003], [3.354, 1.25, 6.781], [6.888, 8.104, 7.626], [3.63, 5.456, 13.2], [7.098, 3.296, 6.008], [4.581, 2.198, 6.27], [8.854, 0.055, 7.436], [5.17, 2.382, 13.941], [0.196, 1.143, 14.658], [1.863, 7.658, 7.727], [6.571, 3.307, 10.854], [6.019, 5.633, 14.552], [5.571, 1.424, 15.122], [8.114, 7.74, 5.357], [8.981, 0.913, 23.156], [6.751, 1.077, 17.707], [-0.114, 7.845, 19.308], [6.172, 0.91, 23.206], [8.982, 4.415, 23.153], [7.313, 7.674, 15.982], [1.242, 2.662, 21.394], [3.737, 7.911, 23.157], [5.2, 8.002, 19.372], [10.295, 4.22, 18.848], [0.762, 9.706, 14.378], [10.276, 9.66, 22.782], [5.266, 4.47, 18.942], [9.146, 2.588, 19.029], [3.732, 0.918, 23.152], [9.204, 9.478, 14.392], [7.609, 0.912, 21.683], [-0.039, 1.11, 19.508], [3.773, 6.161, 21.197], [2.616, 7.986, 19.445], [8.988, 7.913, 23.156], [8.772, 2.676, 12.961], [0.806, 9.944, 17.827], [3.729, 4.415, 23.157], [6.171, 4.411, 23.207], [3.767, 2.668, 21.197], [7.731, 5.689, 15.453], [5.026, 6.162, 22.782], [9.178, 2.251, 15.276], [2.361, 4.413, 21.681], [1.199, 4.496, 17.186], [1.213, 7.858, 17.812], [9.325, 6.124, 19.084], [6.492, 2.662, 21.393], [10.279, 6.162, 22.778], [9.393, 6.328, 14.549], [3.913, 9.311, 17.186], [2.562, 0.673, 19.443], [2.474, 6.327, 17.469], [9.018, 2.661, 21.199], [3.826, 6.191, 18.98], [4.089, 9.648, 19.154], [7.609, 4.412, 21.682], [6.505, 7.689, 17.853], [9.021, 9.66, 21.198], [0.922, 4.412, 23.204], [-0.017, 3.538, 15.959], [7.38, 9.392, 14.968], [0.922, 0.911, 23.21], [6.178, 7.913, 23.208], [6.495, 9.661, 21.39], [5.022, 2.662, 22.78], [5.104, 1.859, 16.62], [8.986, 1.413, 17.279], [6.497, 6.163, 21.396], [5.029, 9.66, 22.781], [1.245, 9.662, 21.394], [3.772, 9.659, 21.199], [-0.098, 6.246, 17.4], [9.022, 6.163, 21.196], [7.265, 3.071, 17.821], [2.364, 7.913, 21.682], [2.358, 0.912, 21.683], [5.173, 0.81, 18.953], [7.878, 4.482, 19.658], [1.248, 6.164, 21.388], [0.731, 8.088, 15.829], [10.272, 2.661, 22.783], [1.601, 2.201, 17.708], [7.614, 7.912, 21.684], [0.929, 7.91, 23.205], [7.876, 7.672, 19.354], [5.027, 6.438, 17.322], [2.562, -0.183, 15.199], [5.094, 7.24, 13.018], [9.012, 7.81, 12.373], [7.789, 0.995, 19.547], [2.643, 4.518, 19.383], [2.161, 2.478, 14.461], [2.448, 4.71, 11.476], [7.199, 1.077, 15.367], [9.18, 9.739, 18.964], [3.719, 2.714, 18.477], [3.071, 3.895, 16.549], [0.768, 3.404, 12.318], [3.773, 5.722, 15.437], [6.957, 6.006, 12.01], [6.691, 3.755, 12.886], [7.819, 3.776, 15.074], [5.182, -0.212, 15.023], [0.714, 7.707, 13.423]]}, "notes_on_the_results": {"known_limit": "Where our DFT code holds a lanthanide's 4f shell in the core, it uses pslibrary's PAW files with an added f projector. That projector was set by agreement with VASP, so a repeat in VASP isn't wholly independent. "}, "run_times": ["melt and quench of 2 cells with the learned potential PET-MAD, 64 runs (163 atoms): 3,008 to 5,317 s each on 4 vCPUs (AMD EPYC, Intel Xeon).", "r²SCAN relaxation in our DFT code, 128 runs (163 atoms): 132 to 800 s each on 16 vCPUs (AMD EPYC, Intel Xeon).", "HSE06 single point in our DFT code, 4 runs (163 atoms): 485 to 1,202 s each on 16 vCPUs (AMD EPYC, Intel Xeon)."]}